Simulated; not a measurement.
{"material": "amorphous Sb₁₇Ge₉Se₆₄Te₁₀", "nominal_atomic_percent": {"Ge": 9.0, "Sb": 17.0, "Se": 64.0, "Te": 10.0}, "how_its_cells_were_made": "A learned potential (a NEP) cooled 6 melts of about 100 atoms (starting temperature 1200 K) at 0.7 K/ps, under 0.3 GPa, and another, PET-MAD, annealed them. VASP, in r²SCAN+rVV10 without spin, then relaxed each glass's atoms and volume at 0 K. The melts were cooled under a load, which was chosen to bring six trial glasses near their measured densities. So fast a quench leaves more disorder than a real glass has, and the composition may really crystallise or unmix.", "cells": 6, "density": {"method": "The volume that VASP's r²SCAN+rVV10 gave after the learned potential's quench.", "known_error": "It was about 4% under the measured density in 32 chalcogenide glasses and films.", "g_per_cm3": 4.86}, "thermal_conductivity": {"method": "Calculated by the harmonic theory of Allen and Feldman, in r²SCAN+rVV10 without spin, by our plane-wave PAW DFT code. That relaxed each cell's atoms again at its volume, to 0.003 eV/Å, and found its force constants by perturbation theory, at 300 eV and Γ. They were interpolated to 4×4×4 wavevectors, with the long-ranged forces of the Born charges. Those forces are left out in cells 1 and 5, where the filled and empty levels at that k-point, which may be a defect's, lie within 0.5 eV, and the levels there are smeared by 0.05 eV. A mode's diffusivity sums its couplings to the others by the heat flux, and we gave that sum's delta function a Gaussian's standard deviation of 0.33 to 0.35 meV, which is four spacings of the lower half of the modes. The modes have Bose–Einstein statistics, and the structure is frozen at every temperature. Anharmonicity, the long free paths of sound waves, any electrons' heat and a film's interfaces are left out.", "known_error": "It usually reads low, and it failed its check on changes. For about 35 chalcogenide glasses and films at room temperature, it gave a median of about 0.75 of the measured value, and 0.6 to 1.15 for eight in ten. Most bulk selenides read about 0.7, as did Ge₂Sb₂Te₅, the best-measured film, while one laboratory's films and two Te-rich glasses mostly read high. It followed the changes among bulk Ge–Ga–Se glasses, but among like tellurides it did worse than assuming none. Other temperatures are unchecked, and many such glasses soften or crystallise below 600 K.", "numerical_tests": "In tests on about ten chalcogenide cells, another k-point moved the value at 300 K by up to 4%, and the recommended 500 eV by about 1% at most. Leaving out the Born charges' forces lowered it by 2 to 6%. VASP's force constants, with our own sum, gave 7% more in one cell. Twice the atoms moved GeSe₂'s by −1 ± 3%.", "cautions": ["Some of these results are doubtful; see the notes after them."], "at_300_k_w_per_m_k": 0.148, "its_standard_error_over_the_cells": 0.004, "by_cell_at_300_k_w_per_m_k": {"1": 0.149, "2": 0.165, "3": 0.144, "4": 0.148, "5": 0.136, "6": 0.144}, "thermal_diffusivity_at_300_k_mm2_per_s": 0.115, "by_temperature_w_per_m_k": {"100 K": 0.136, "150 K": 0.143, "200 K": 0.146, "250 K": 0.147, "300 K": 0.148, "400 K": 0.149, "500 K": 0.149, "600 K": 0.149}, "notes_on_the_results": {"cautions": ["In cell 1, some interpolated modes away from Γ are imaginary, and are left out."]}}, "minimum_thermal_conductivity": {"method": "Cahill and Pohl's formula, for comparison, with the speeds of sound from Voigt's averages of VASP's r²SCAN+rVV10 elastic constants. For those a learned potential proposed how the ions follow a strain.", "known_error": "It reads high. For about 35 chalcogenides, the value at 300 K was a median 1.3 times the measured one, and 1.1 to 2.1 for eight in ten. Such cells' Young's moduli average about 14% under the measured ones, so the speeds are probably a little low.", "longitudinal_and_transverse_speeds_km_per_s": [2.25, 1.22], "at_300_k_w_per_m_k": 0.26, "at_high_temperature_w_per_m_k": 0.26}, "thermodynamics": {"method": "Our harmonic sums over the same r²SCAN+rVV10 modes of our DFT code, at constant volume.", "known_error": "They weren't checked against measurements. They leave out anharmonicity, expansion, the glass transition and the configurational entropy.", "heat_capacity_j_per_g_k": {"100 K": 0.204, "150 K": 0.237, "200 K": 0.252, "250 K": 0.26, "300 K": 0.264, "400 K": 0.269, "500 K": 0.271, "600 K": 0.273}, "vibrational_entropy_at_300_k_j_per_k_and_mole_of_atoms": 44.1, "zero_point_energy_mev_per_atom": 23.5}, "vibrations": {"method": "Our sums over the same harmonic r²SCAN+rVV10 modes and Allen–Feldman diffusivities of our DFT code, with the cells pooled. A participation ratio is 1 where all atoms share a mode's energy equally.", "known_error": "They weren't checked against measurements. In four cells of various glasses, VASP's wavenumbers agreed within about 5 cm⁻¹ (root mean square). So small a cell describes the lowest band poorly, and overstates a localised mode's participation ratio.", "columns": ["per cent of the modes", "their mean diffusivity in mm²/s", "per cent of the conductivity at 300 K", "their mean participation ratio at Γ", "per cent of the infrared intensity at Γ, by the Born charges of cells 2, 3, 4 and 6"], "by_wavenumber_per_cm": {"0 to 20": [3.0, 0.45, 12.3, 0.39, 0.5], "20 to 40": [10.0, 0.277, 25.0, 0.47, 2.3], "40 to 60": [12.3, 0.197, 21.9, 0.47, 4.1], "60 to 80": [12.4, 0.144, 16.0, 0.44, 6.5], "80 to 100": [11.2, 0.108, 10.7, 0.41, 6.9], "100 to 120": [8.2, 0.068, 5.0, 0.31, 7.5], "120 to 140": [4.6, 0.042, 1.7, 0.19, 6.6], "140 to 160": [2.6, 0.02, 0.4, 0.08, 6.7], "160 to 180": [4.9, 0.032, 1.3, 0.11, 14.2], "180 to 200": [7.6, 0.038, 2.4, 0.18, 13.1], "200 to 220": [8.5, 0.029, 2.1, 0.16, 8.6], "220 to 240": [3.6, 0.012, 0.3, 0.07, 3.5], "240 to 260": [2.9, 0.008, 0.2, 0.05, 5.6], "260 to 280": [4.0, 0.011, 0.4, 0.06, 5.9], "280 to 300": [3.0, 0.009, 0.2, 0.05, 5.7], "300 to 320": [1.3, 0.007, 0.1, 0.05, 2.1], "320 to 340": [0.1, 0.007, 0.0, 0.02, 0.4]}}, "dielectric_response": {"method": "Perturbation theory in r²SCAN+rVV10 by our DFT code, on one shifted k-point, with the ions' part from the harmonic modes at Γ. One soft mode can dominate that part in a cell, so these are medians over cells 2, 3, 4 and 6.", "known_error": "These weren't checked against measurements, and defect levels in a quenched cell's gap can inflate them. In 99 chalcogenide cells the electronic constant was a median 6% above that of a method in VASP, and the static one 9%. In cells 2, 3 and 6, the program warned that the k-points may be too few for this response.", "electronic_dielectric_constant": 9.99, "static_dielectric_constant": 21.8, "mean_born_charges_e": {"Ge": 2.61, "Sb": 3.12, "Se": -1.36, "Te": 1.12}}, "run_times": ["r²SCAN+rVV10 relaxation, perturbation theory and Allen–Feldman sums in our DFT code, 2 runs (97 atoms): 918 to 1,036 s each on 16 vCPUs (AMD EPYC).", "r²SCAN+rVV10 relaxation, perturbation theory with a field and Allen–Feldman sums in our DFT code, 4 runs (97 to 103 atoms): 902 to 3,432 s each on 16 vCPUs (AMD EPYC)."]}